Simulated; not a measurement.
{"material": "amorphous HfO₂ on AlGaAs₂", "family": "amorphous insulators on silicon, germanium and other cubic channels", "design": {"channel": "AlGaAs2", "host": "Hf", "guest": null, "share": 0.3, "nitrogen": 0}, "what": "one periodic stack of amorphous HfO₂ and AlGaAs₂(001), with two interfaces", "formula": "Al24Ga24Hf42As40O96", "method": "A stack is periodic, with two abrupt interfaces on AlGaAs₂(001), and has no native oxide, interlayer, hydrogen or fixed charge. Both of the channel's faces end in Al and Ga. The insulator has just enough extra anions to take the electrons of the faces' cut bonds. The channel is an unstrained, ordered cell of eight atoms, and not a random alloy. The insulator was melted and quenched between the faces by the learned potential PET-MAD, with every mass set to 25 u, under restraints that keep the channel whole, its back bonds free of anions, the anions apart and the film unpolarised. Then r²SCAN relaxed it for up to about eight steps at one k-point, with the channel's inner planes held, and lined up the two sides by the potentials at their atoms. The insulator's edges are medians over 6 cells of the glass alone, which PET-MAD quenched and r²SCAN relaxed. They are from PBE0 with 1/ε∞ of exact exchange, in one snapshot of PET-MAD's zero-point and 300 K vibrations. The channel's edges are HSE06's at r²SCAN's lattice, with the valence edge raised as spin–orbit coupling raises r²SCAN's. The code is our DFT code, but for the channel's lattice and spin–orbit shift and the glass's ε∞, which are VASP's.", "check_against_measurements": {"summary": "This method failed its check, against internal photoemission from one group on 12 channels and photoemission from seven groups on silicon. Between channels, a change in the insulator's conduction edge over the channel's valence edge was 0.68 eV off (root mean square), where 0.5 was allowed and predicting no change gives 0.70. A change of insulator was 0.69 eV off for electrons, against 0.64, and 0.87 for holes, against 0.92. Without silica, both were about twice as far off as predicting no change. Against internal photoemission, the conduction edges of insulators other than silica lay 0.5 eV too low on silicon, on average, and 0.5 eV too high on germanium. Barriers for holes were 0.7 eV too high on average, and Al₂O₃'s and HfO₂'s on silicon 0.9 to 2.3 eV too high. Nine of the alloy channels weren't compared, SiGe among them. The channel's gap, which the barrier for electrons subtracts, is unchecked, as are the density, the permittivity and the bonds.", "properties": {}}, "caveats": ["The potential feels no long-range field, and it sets where the ions near the interface end up, and so the interface's dipole. Melting eight pairs again in r²SCAN moved their mean barriers by up to 0.7 eV, and the standard errors leave that out.", "A stack has a gap if r²SCAN gives it over 0.3 eV at its one k-point. The others are averaged in, and the mean is unsound if they are the majority.", "By our own rule, a cell is partly crystallised if its cations' strongest Bragg peak is over half a perfect crystal's. Glassy ones have 0.15 to 0.4 of it, and some lie between.", "The hybrid's gaps of these glasses can miss those of real films by about 2 eV either way. Silica's is 9.9 eV against a measured 8.9 (Afanas'ev and Stesmans, 2000)."], "this_stack": {"electron_barrier_ev": 0.894, "hole_barrier_ev": 3.601, "r2scan_gap_at_one_k_point_ev": 1.958}, "mean_of_all_stacks": {"electron_barrier_ev": 1.353, "hole_barrier_ev": 3.142, "percent_with_a_gap": 100.0}, "partly_crystallised": false, "strongest_bragg_peak_of_the_cations": 0.226, "mean_atom_of_the_channel_faces": {"bonds_to_insulator_anions": 2.188, "bonds_to_insulator_cations": 0.125, "bonds_along_the_face": 0.0, "share_with_under_four_bonds": 0.062}, "largest_force_left_ev_angstrom": 0.079, "quench_ps": 13.8, "structure_from_learned_potential": {"lattice_angstrom": [[11.347, 0.0, 0.0], [0.0, 11.347, 0.0], [0.0, 0.0, 29.912]], "sites_fractional": [["Al", 0.0187, 0.0148, 0.4682], ["Ga", 0.2224, 0.2379, 0.455], ["Al", 0.0527, 0.4981, 0.5054], ["Ga", 0.3035, 0.7886, 0.4705], ["Al", 0.4975, 0.0442, 0.4777], ["Ga", 0.7354, 0.2502, 0.4699], ["Al", 0.5339, 0.5185, 0.4839], ["Ga", 0.7276, 0.731, 0.4738], ["As", 0.1076, 0.3984, 0.4277], ["As", 0.378, 0.1335, 0.4192], ["As", 0.1364, 0.8736, 0.4261], ["As", 0.3903, 0.6224, 0.4315], ["As", 0.6294, 0.3937, 0.4258], ["As", 0.8735, 0.129, 0.4263], ["As", 0.6218, 0.8879, 0.4321], ["As", 0.8842, 0.6167, 0.4363], ["Al", 0.9986, 0.2568, 0.3799], ["Ga", 0.2524, 0.9999, 0.3769], ["Al", 0.9979, 0.7464, 0.3828], ["Ga", 0.2523, 0.5054, 0.3814], ["Al", 0.5072, 0.262, 0.378], ["Ga", 0.749, 0.998, 0.3807], ["Al", 0.5067, 0.755, 0.3817], ["Ga", 0.7617, 0.511, 0.3804], ["As", 0.1246, 0.125, 0.3319], ["As", 0.3754, 0.375, 0.3319], ["As", 0.1246, 0.625, 0.3319], ["As", 0.3754, 0.875, 0.3319], ["As", 0.6246, 0.125, 0.3319], ["As", 0.8754, 0.375, 0.3319], ["As", 0.6246, 0.625, 0.3319], ["As", 0.8754, 0.875, 0.3319], ["Al", 0.0, 0.0, 0.2845], ["Ga", 0.25, 0.25, 0.2845], ["Al", 0.0, 0.5, 0.2845], ["Ga", 0.25, 0.75, 0.2845], ["Al", 0.5, 0.0, 0.2845], ["Ga", 0.75, 0.25, 0.2845], ["Al", 0.5, 0.5, 0.2845], ["Ga", 0.75, 0.75, 0.2845], ["As", 0.1246, 0.375, 0.2371], ["As", 0.3754, 0.125, 0.2371], ["As", 0.1246, 0.875, 0.2371], ["As", 0.3754, 0.625, 0.2371], ["As", 0.6246, 0.375, 0.2371], ["As", 0.8754, 0.125, 0.2371], ["As", 0.6246, 0.875, 0.2371], ["As", 0.8754, 0.625, 0.2371], ["Al", 0.0, 0.25, 0.1897], ["Ga", 0.25, 0.0, 0.1897], ["Al", 0.0, 0.75, 0.1897], ["Ga", 0.25, 0.5, 0.1897], ["Al", 0.5, 0.25, 0.1897], ["Ga", 0.75, 0.0, 0.1897], ["Al", 0.5, 0.75, 0.1897], ["Ga", 0.75, 0.5, 0.1897], ["As", 0.1246, 0.125, 0.1423], ["As", 0.3754, 0.375, 0.1423], ["As", 0.1246, 0.625, 0.1423], ["As", 0.3754, 0.875, 0.1423], ["As", 0.6246, 0.125, 0.1423], ["As", 0.8754, 0.375, 0.1423], ["As", 0.6246, 0.625, 0.1423], ["As", 0.8754, 0.875, 0.1423], ["Al", 0.0018, 0.9972, 0.0928], ["Ga", 0.2467, 0.2545, 0.0959], ["Al", 0.9971, 0.5001, 0.0954], ["Ga", 0.249, 0.755, 0.0945], ["Al", 0.5018, 0.0048, 0.0933], ["Ga", 0.7585, 0.2371, 0.0922], ["Al", 0.5031, 0.5003, 0.0938], ["Ga", 0.7439, 0.7537, 0.0943], ["As", 0.1123, 0.3648, 0.0486], ["As", 0.3679, 0.1294, 0.0471], ["As", 0.1137, 0.8615, 0.0454], ["As", 0.3916, 0.6425, 0.0458], ["As", 0.6193, 0.3588, 0.0477], ["As", 0.8937, 0.1206, 0.0398], ["As", 0.6288, 0.8837, 0.0458], ["As", 0.8691, 0.6261, 0.048], ["Al", 0.0332, 0.1903, 0.9723], ["Ga", 0.2477, 0.9876, 0.0042], ["Al", 0.9908, 0.729, 0.9911], ["Ga", 0.2196, 0.5359, 0.0275], ["Al", 0.4752, 0.2554, 0.9952], ["Ga", 0.7879, 0.9637, 0.9939], ["Al", 0.4779, 0.8069, 0.993], ["Ga", 0.7667, 0.4715, 0.0074], ["O", 0.1542, 0.0881, 0.9629], ["O", 0.6554, 0.3703, 0.7008], ["O", 0.2146, 0.4891, 0.8994], ["O", 0.4911, 0.5373, 0.8017], ["Hf", 0.6849, 0.2663, 0.8293], ["O", 0.1998, 0.307, 0.5959], ["Hf", 0.5526, 0.9868, 0.6328], ["Hf", 0.0658, 0.4965, 0.9374], ["O", 0.1151, 0.6094, 0.987], ["Hf", 0.3286, 0.397, 0.555], ["Hf", 0.8209, 0.3793, 0.7421], ["O", 0.9728, 0.0437, 0.6877], ["Hf", 0.5551, 0.7387, 0.7209], ["O", 0.4864, 0.411, 0.5232], ["O", 0.4658, 0.5271, 0.8883], ["O", 0.0016, 0.3869, 0.6304], ["O", 0.6497, 0.3709, 0.6146], ["O", 0.7315, 0.6593, 0.8849], ["O", 0.3206, 0.3445, 0.8488], ["O", 0.2032, 0.5149, 0.5234], ["O", 0.8659, 0.2192, 0.8528], ["O", 0.8152, 0.8809, 0.8775], ["O", 0.8953, 0.444, 0.9638], ["O", 0.2462, 0.9164, 0.8445], ["Hf", 0.4234, 0.8774, 0.8318], ["O", 0.4796, 0.8646, 0.6794], ["O", 0.5022, 0.9291, 0.8911], ["Hf", 0.8101, 0.5188, 0.9107], ["O", 0.6746, 0.1062, 0.8612], ["O", 0.9909, 0.3752, 0.5358], ["Hf", 0.1377, 0.1007, 0.7287], ["Hf", 0.6204, 0.744, 0.5711], ["O", 0.5332, 0.5704, 0.7061], ["Hf", 0.5295, 0.4252, 0.75], ["O", 0.1197, 0.6294, 0.6309], ["O", 0.9136, 0.1465, 0.9402], ["O", 0.5129, 0.1601, 0.6694], ["O", 0.5609, 0.7573, 0.8452], ["O", 0.317, 0.0795, 0.7149], ["O", 0.9016, 0.8523, 0.9678], ["O", 0.198, 0.0432, 0.5654], ["O", 0.004, 0.9986, 0.873], ["Hf", 0.8421, 0.0741, 0.736], ["Hf", 0.009, 0.5582, 0.8163], ["O", 0.3908, 0.9236, 0.4866], ["O", 0.126, 0.8636, 0.9247], ["Hf", 0.19, 0.6592, 0.5673], ["O", 0.3628, 0.3686, 0.7586], ["O", 0.6038, 0.643, 0.5088], ["O", 0.8189, 0.5364, 0.7103], ["O", 0.7751, 0.7701, 0.5358], ["Hf", 0.344, 0.1914, 0.6482], ["O", 0.6709, 0.4858, 0.9536], ["Hf", 0.5466, 0.3985, 0.9172], ["O", 0.9633, 0.9297, 0.5111], ["O", 0.9891, 0.1013, 0.7755], ["O", 0.3785, 0.0254, 0.6195], ["O", 0.689, 0.8656, 0.6173], ["Hf", 0.5213, 0.1042, 0.8996], ["Hf", 0.9853, 0.2198, 0.6527], ["O", 0.2475, 0.739, 0.736], ["O", 0.7123, 0.7402, 0.6886], ["O", 0.1351, 0.5206, 0.7047], ["O", 0.2999, 0.7688, 0.5348], ["Hf", 0.3829, 0.2216, 0.8063], ["Hf", 0.8453, 0.3822, 0.5786], ["Hf", 0.1718, 0.7897, 0.7982], ["Hf", 0.8163, 0.882, 0.6642], ["Hf", 0.8402, 0.703, 0.742], ["O", 0.0101, 0.1271, 0.5942], ["O", 0.7341, 0.3143, 0.53], ["O", 0.1833, 0.8679, 0.6677], ["Hf", 0.9462, 0.8048, 0.5522], ["O", 0.8097, 0.5358, 0.6069], ["O", 0.9413, 0.7575, 0.6856], ["O", 0.4238, 0.2763, 0.5935], ["O", 0.1058, 0.3209, 0.9476], ["O", 0.2589, 0.2765, 0.5142], ["Hf", 0.3209, 0.901, 0.7136], ["O", 0.0529, 0.7208, 0.846], ["O", 0.5682, 0.2106, 0.9511], ["O", 0.6284, 0.1247, 0.5969], ["O", 0.9261, 0.9012, 0.6109], ["O", 0.5431, 0.261, 0.7824], ["O", 0.1347, 0.1947, 0.8707], ["Hf", 0.3325, 0.5339, 0.8441], ["Hf", 0.6812, 0.5224, 0.6519], ["Hf", 0.6492, 0.8248, 0.9022], ["O", 0.0283, 0.6917, 0.7611], ["O", 0.3389, 0.1323, 0.9058], ["O", 0.3937, 0.3482, 0.9548], ["Hf", 0.974, 0.8167, 0.8988], ["O", 0.6696, 0.7088, 0.7707], ["O", 0.1788, 0.5033, 0.7997], ["Hf", 0.835, 0.0634, 0.8926], ["O", 0.4452, 0.8471, 0.764], ["O", 0.4995, 0.8718, 0.5772], ["O", 0.9682, 0.482, 0.8763], ["O", 0.9723, 0.3826, 0.7861], ["Hf", 0.3523, 0.9537, 0.5531], ["O", 0.4332, 0.0599, 0.8242], ["O", 0.7002, 0.4204, 0.8708], ["O", 0.7049, 0.9907, 0.9384], ["O", 0.7209, 0.0398, 0.6778], ["O", 0.1985, 0.2169, 0.7805], ["O", 0.576, 0.7544, 0.9536], ["O", 0.5819, 0.6278, 0.6152], ["Hf", 0.0966, 0.9733, 0.6189], ["O", 0.9543, 0.6551, 0.9333], ["Hf", 0.5672, 0.2359, 0.5509], ["O", 0.4474, 0.0945, 0.5332], ["Hf", 0.191, 0.3843, 0.7434], ["O", 0.6116, 0.1542, 0.4896], ["Hf", 0.1726, 0.0147, 0.8966], ["O", 0.1028, 0.1371, 0.4853], ["O", 0.8417, 0.2404, 0.6972], ["O", 0.8239, 0.8979, 0.7396], ["Hf", 0.1088, 0.7031, 0.6934], ["O", 0.3678, 0.9037, 0.9783], ["O", 0.1153, 0.8255, 0.5796], ["O", 0.6924, 0.4323, 0.7852], ["O", 0.3123, 0.7083, 0.8281], ["O", 0.2765, 0.3458, 0.6793], ["Hf", 0.1172, 0.2019, 0.5488], ["Hf", 0.1659, 0.4509, 0.641], ["O", 0.5252, 0.2699, 0.8675], ["Hf", 0.6801, 0.2271, 0.6555], ["O", 0.8413, 0.6046, 0.8029], ["Hf", 0.0182, 0.2253, 0.8215], ["O", 0.7686, 0.2081, 0.7728], ["O", 0.025, 0.6418, 0.5347], ["O", 0.2955, 0.5277, 0.6002], ["O", 0.8309, 0.2384, 0.6157], ["Hf", 0.2564, 0.2947, 0.9096], ["O", 0.1639, 0.1211, 0.6572], ["Hf", 0.6516, 0.607, 0.8257], ["O", 0.0708, 0.272, 0.7124], ["O", 0.1742, 0.94, 0.7588]]}, "structure_after_r2scan": {"lattice_angstrom": [[11.347, 0.0, 0.0], [0.0, 11.347, 0.0], [0.0, 0.0, 29.912]], "sites_fractional": [["Al", 0.0164, 0.0068, 0.4679], ["Ga", 0.2211, 0.231, 0.4557], ["Al", 0.0559, 0.4843, 0.5055], ["Ga", 0.3017, 0.7803, 0.4699], ["Al", 0.4971, 0.0354, 0.4777], ["Ga", 0.7354, 0.2418, 0.47], ["Al", 0.5313, 0.5103, 0.4834], ["Ga", 0.7262, 0.724, 0.474], ["As", 0.1089, 0.3924, 0.4283], ["As", 0.3776, 0.13, 0.4202], ["As", 0.1366, 0.8688, 0.4259], ["As", 0.3891, 0.6162, 0.431], ["As", 0.6307, 0.3874, 0.4263], ["As", 0.873, 0.1239, 0.4263], ["As", 0.6231, 0.882, 0.4327], ["As", 0.8823, 0.6138, 0.4361], ["Al", 0.997, 0.2541, 0.3799], ["Ga", 0.2517, 0.9985, 0.3771], ["Al", 0.996, 0.7447, 0.3826], ["Ga", 0.2508, 0.5026, 0.381], ["Al", 0.5052, 0.2596, 0.3782], ["Ga", 0.7473, 0.9962, 0.3802], ["Al", 0.5049, 0.7525, 0.3817], ["Ga", 0.7597, 0.5085, 0.3802], ["As", 0.1246, 0.125, 0.3319], ["As", 0.3754, 0.375, 0.3319], ["As", 0.1246, 0.625, 0.3319], ["As", 0.3754, 0.875, 0.3319], ["As", 0.6246, 0.125, 0.3319], ["As", 0.8754, 0.375, 0.3319], ["As", 0.6246, 0.625, 0.3319], ["As", 0.8754, 0.875, 0.3319], ["Al", 0.0, 0.0, 0.2845], ["Ga", 0.25, 0.25, 0.2845], ["Al", 0.0, 0.5, 0.2845], ["Ga", 0.25, 0.75, 0.2845], ["Al", 0.5, 0.0, 0.2845], ["Ga", 0.75, 0.25, 0.2845], ["Al", 0.5, 0.5, 0.2845], ["Ga", 0.75, 0.75, 0.2845], ["As", 0.1246, 0.375, 0.2371], ["As", 0.3754, 0.125, 0.2371], ["As", 0.1246, 0.875, 0.2371], ["As", 0.3754, 0.625, 0.2371], ["As", 0.6246, 0.375, 0.2371], ["As", 0.8754, 0.125, 0.2371], ["As", 0.6246, 0.875, 0.2371], ["As", 0.8754, 0.625, 0.2371], ["Al", 0.0, 0.25, 0.1897], ["Ga", 0.25, 0.0, 0.1897], ["Al", 0.0, 0.75, 0.1897], ["Ga", 0.25, 0.5, 0.1897], ["Al", 0.5, 0.25, 0.1897], ["Ga", 0.75, 0.0, 0.1897], ["Al", 0.5, 0.75, 0.1897], ["Ga", 0.75, 0.5, 0.1897], ["As", 0.1246, 0.125, 0.1423], ["As", 0.3754, 0.375, 0.1423], ["As", 0.1246, 0.625, 0.1423], ["As", 0.3754, 0.875, 0.1423], ["As", 0.6246, 0.125, 0.1423], ["As", 0.8754, 0.375, 0.1423], ["As", 0.6246, 0.625, 0.1423], ["As", 0.8754, 0.875, 0.1423], ["Al", 0.002, 0.9958, 0.0925], ["Ga", 0.2461, 0.2546, 0.0959], ["Al", 0.9973, 0.4995, 0.0949], ["Ga", 0.2486, 0.7534, 0.0947], ["Al", 0.5027, 0.0031, 0.0932], ["Ga", 0.7582, 0.2364, 0.0924], ["Al", 0.5029, 0.4987, 0.0938], ["Ga", 0.7446, 0.7527, 0.0946], ["As", 0.1122, 0.3635, 0.0477], ["As", 0.3634, 0.1235, 0.0475], ["As", 0.1112, 0.856, 0.0449], ["As", 0.3906, 0.6406, 0.0456], ["As", 0.6132, 0.3519, 0.0474], ["As", 0.891, 0.1175, 0.039], ["As", 0.6282, 0.8799, 0.0452], ["As", 0.8653, 0.622, 0.0474], ["Al", 0.0264, 0.177, 0.9717], ["Ga", 0.2463, 0.9806, 0.0037], ["Al", 0.9879, 0.7213, 0.9905], ["Ga", 0.2198, 0.5335, 0.0266], ["Al", 0.4707, 0.2444, 0.995], ["Ga", 0.7867, 0.957, 0.9932], ["Al", 0.4764, 0.7999, 0.9936], ["Ga", 0.7604, 0.4655, 0.0081], ["O", 0.1514, 0.0795, 0.9615], ["O", 0.6509, 0.3559, 0.701], ["O", 0.2071, 0.4763, 0.9001], ["O", 0.4872, 0.5236, 0.8025], ["Hf", 0.6793, 0.251, 0.8292], ["O", 0.2049, 0.2912, 0.5975], ["Hf", 0.5497, 0.9739, 0.6322], ["Hf", 0.0585, 0.4864, 0.939], ["O", 0.1113, 0.6047, 0.9864], ["Hf", 0.331, 0.3845, 0.5558], ["Hf", 0.8147, 0.3663, 0.7422], ["O", 0.9676, 0.0309, 0.6878], ["Hf", 0.5524, 0.7264, 0.7203], ["O", 0.4866, 0.4017, 0.5232], ["O", 0.4584, 0.5121, 0.8892], ["O", 0.0036, 0.3705, 0.6297], ["O", 0.6492, 0.3568, 0.6147], ["O", 0.7243, 0.6443, 0.8846], ["O", 0.3126, 0.3329, 0.8495], ["O", 0.2053, 0.5016, 0.5242], ["O", 0.8602, 0.2037, 0.8519], ["O", 0.8103, 0.8659, 0.8764], ["O", 0.8893, 0.4342, 0.9646], ["O", 0.2417, 0.9037, 0.8433], ["Hf", 0.419, 0.8634, 0.8314], ["O", 0.4763, 0.8518, 0.6788], ["O", 0.4971, 0.9144, 0.8907], ["Hf", 0.8029, 0.5047, 0.9112], ["O", 0.6679, 0.0924, 0.8608], ["O", 0.9947, 0.3609, 0.5367], ["Hf", 0.1353, 0.0867, 0.7294], ["Hf", 0.619, 0.7336, 0.5703], ["O", 0.5316, 0.5576, 0.7061], ["Hf", 0.5251, 0.4126, 0.7504], ["O", 0.119, 0.616, 0.6308], ["O", 0.9083, 0.1286, 0.9396], ["O", 0.5099, 0.1446, 0.6689], ["O", 0.5568, 0.7445, 0.8445], ["O", 0.3132, 0.0645, 0.7147], ["O", 0.9002, 0.8448, 0.9668], ["O", 0.1967, 0.0313, 0.5648], ["O", 0.9992, 0.9837, 0.8721], ["Hf", 0.8379, 0.0601, 0.7365], ["Hf", 0.003, 0.5455, 0.8171], ["O", 0.3877, 0.9158, 0.4859], ["O", 0.123, 0.8516, 0.9242], ["Hf", 0.1912, 0.6463, 0.5672], ["O", 0.359, 0.3573, 0.7603], ["O", 0.6008, 0.6354, 0.5083], ["O", 0.8131, 0.5235, 0.7102], ["O", 0.7757, 0.758, 0.5364], ["Hf", 0.3404, 0.1778, 0.6475], ["O", 0.6634, 0.4726, 0.9535], ["Hf", 0.5412, 0.3837, 0.9171], ["O", 0.9624, 0.9184, 0.5104], ["O", 0.9851, 0.0889, 0.7752], ["O", 0.3742, 0.0115, 0.6194], ["O", 0.6878, 0.8542, 0.6167], ["Hf", 0.5131, 0.0896, 0.8985], ["Hf", 0.983, 0.2049, 0.6533], ["O", 0.2439, 0.7249, 0.7353], ["O", 0.709, 0.7306, 0.6885], ["O", 0.1331, 0.5067, 0.7047], ["O", 0.3006, 0.7559, 0.5344], ["Hf", 0.3811, 0.2105, 0.808], ["Hf", 0.8475, 0.3681, 0.5795], ["Hf", 0.168, 0.7749, 0.7978], ["Hf", 0.815, 0.8705, 0.6633], ["Hf", 0.8365, 0.6918, 0.7418], ["O", 0.0095, 0.1149, 0.5942], ["O", 0.7365, 0.3023, 0.5308], ["O", 0.179, 0.854, 0.6674], ["Hf", 0.9473, 0.7927, 0.551], ["O", 0.8111, 0.5204, 0.6088], ["O", 0.937, 0.7433, 0.6849], ["O", 0.4261, 0.2629, 0.5937], ["O", 0.0959, 0.3088, 0.9474], ["O", 0.259, 0.2654, 0.5152], ["Hf", 0.3177, 0.8868, 0.7127], ["O", 0.0484, 0.7082, 0.8456], ["O", 0.5607, 0.1989, 0.9497], ["O", 0.6284, 0.1118, 0.5972], ["O", 0.9259, 0.8872, 0.6101], ["O", 0.5394, 0.2475, 0.7818], ["O", 0.1257, 0.1833, 0.8707], ["Hf", 0.3253, 0.52, 0.8455], ["Hf", 0.6789, 0.5084, 0.6517], ["Hf", 0.6441, 0.8109, 0.9022], ["O", 0.0237, 0.6775, 0.7606], ["O", 0.3318, 0.1202, 0.9032], ["O", 0.3861, 0.3342, 0.9547], ["Hf", 0.9699, 0.8049, 0.8986], ["O", 0.6655, 0.6977, 0.7703], ["O", 0.1725, 0.4909, 0.8], ["Hf", 0.829, 0.0483, 0.8918], ["O", 0.4404, 0.8345, 0.7636], ["O", 0.498, 0.8605, 0.5769], ["O", 0.9623, 0.4711, 0.8768], ["O", 0.9658, 0.3699, 0.7861], ["Hf", 0.3509, 0.9415, 0.5523], ["O", 0.4316, 0.0468, 0.8244], ["O", 0.6959, 0.4016, 0.8718], ["O", 0.7005, 0.9774, 0.9376], ["O", 0.7186, 0.0265, 0.6782], ["O", 0.1953, 0.2036, 0.7809], ["O", 0.573, 0.7431, 0.9542], ["O", 0.5838, 0.6158, 0.6143], ["Hf", 0.0957, 0.9603, 0.6179], ["O", 0.9482, 0.6446, 0.9332], ["Hf", 0.5692, 0.224, 0.5512], ["O", 0.4497, 0.0811, 0.5339], ["Hf", 0.188, 0.371, 0.7439], ["O", 0.6121, 0.1451, 0.4897], ["Hf", 0.1673, 0.0021, 0.8957], ["O", 0.1003, 0.1292, 0.4855], ["O", 0.8392, 0.2275, 0.6977], ["O", 0.8215, 0.8843, 0.7399], ["Hf", 0.1042, 0.6889, 0.6929], ["O", 0.3688, 0.8993, 0.9779], ["O", 0.116, 0.8125, 0.579], ["O", 0.6873, 0.42, 0.7855], ["O", 0.3082, 0.6948, 0.828], ["O", 0.2759, 0.3312, 0.6804], ["Hf", 0.1162, 0.1916, 0.5489], ["Hf", 0.1666, 0.4373, 0.6414], ["O", 0.5162, 0.2556, 0.8657], ["Hf", 0.6775, 0.2126, 0.6558], ["O", 0.8365, 0.592, 0.8024], ["Hf", 0.0123, 0.2131, 0.8212], ["O", 0.7633, 0.1947, 0.7726], ["O", 0.0269, 0.6287, 0.5342], ["O", 0.2956, 0.5146, 0.6012], ["O", 0.8296, 0.2248, 0.6163], ["Hf", 0.2471, 0.2825, 0.9104], ["O", 0.1603, 0.107, 0.6576], ["Hf", 0.647, 0.5954, 0.8249], ["O", 0.0691, 0.2588, 0.7124], ["O", 0.1699, 0.9257, 0.7584]]}, "definitions": "The barrier for holes is the channel's valence edge less the insulator's, and that for electrons is the insulator's conduction edge less the channel's. By our own rule, the glass's valence edge passes over one filled level for every 20 anions, which in oxides usually puts it 0.2 to 0.7 eV under the highest, and with nitrogen can put it further. Its conduction edge passes over up to as many empty levels that are spread over fewer than ten atoms.", "run_times": ["r²SCAN and HSE06 on the channel's crystal in our DFT code (8 atoms): 41 s on 16 vCPUs (AMD EPYC).", "melt, quench and vibrations of the glass with PET-MAD, 6 runs (99 atoms): 858 to 1,550 s each on 4 vCPUs (AMD EPYC, Intel Xeon).", "r²SCAN relaxation of the glass in our DFT code, 6 runs (99 atoms): 121 to 575 s each on 16 vCPUs (AMD EPYC, Intel Xeon).", "levels of the glass in our DFT code, once with HSE06 and twice with dielectric-dependent PBE0, 6 runs (99 atoms): 457 to 883 s each on 16 vCPUs (AMD EPYC, Intel Xeon).", "melt and quench of the insulator on the channel with PET-MAD, 10 runs (226 atoms): 554 to 1,288 s each on 16 vCPUs (AMD EPYC, Intel Xeon).", "r²SCAN relaxation of the stack in our DFT code, 10 runs (226 atoms): 260 to 471 s each on 16 vCPUs (AMD EPYC, Intel Xeon)."]}